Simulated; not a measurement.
{"formula": "Sr3Sb2O", "space_group": "Cmcm", "property": "Mössbauer parameters", "of": {"nucleus": "121Sb"}, "method": {"name": "r²SCAN+rVV10", "program": "dft", "known_error": "In our tests its isomer shifts missed 16 measured ones by 0.5 mm/s on average, and its quadrupole couplings missed 83 measured ones of various elements, three of them Sb's, by 10% in the median."}, "notes": ["The parameters are for atoms at rest. Velocities are for the γ ray of 37.13 keV. The coupling is eQVzz, for the ground level's tabulated quadrupole moment Q of −543 mb (Stone, IAEA, INDC(NDS)-0833, 2021). A site's number counts its element's sites in the structure's order.", "The isomer shift is against InSb, from the density at the nucleus by a straight line that is fitted to the measured shifts of 16 sites. In our tests that line put InSb itself at +0.47 mm/s, and not at zero. How well it ranks similar crystals hasn't been tested.", "Spin–orbit coupling is left out, which can move the gradients at and beside Sb. In our tests it moved some heavy elements' by next to nothing, and Bi's in Bi₂Se₃ by over half."], "structure": {"cell": {"a": 3.822, "b": 25.279, "c": 7.269}, "sites": [["Sr", "4c", 0, 0.2062, 0.25], ["Sr", "8f", 0, 0.4069, 0.0012], ["Sb", "4c", 0, 0.0021, 0.25], ["Sb", "4c", 0, 0.82, 0.25], ["O", "4c", 0, 0.6487, 0.25]], "relaxed_in": "r²SCAN+rVV10", "starting_structure": "a calculated one from the Alexandria database"}, "values": {"sites": {"Sb1": {"isomer_shift_mm_per_s": -0.81, "quadrupole_coupling_mm_per_s": 16.87, "Vzz_1e21_V_per_m2": -38.5, "asymmetry": 0.25, "Vzz_axis": "along b"}, "Sb2": {"isomer_shift_mm_per_s": 0.39, "quadrupole_coupling_mm_per_s": -18.01, "Vzz_1e21_V_per_m2": 41.1, "asymmetry": 0.08, "Vzz_axis": "along a (towards a neighbouring Sb)"}}, "mean_isomer_shift_mm_per_s": -0.21}, "ground_state": {"method": "r²SCAN+rVV10", "program": "dft", "energy_above_hull_meV_per_atom": 75, "magnetic_order": "none"}, "notes_on_the_results": {"notes": ["By Löwdin's projections, Sb1's valence shell holds 1.58 s and 3.59 p electrons, of which the p orbital along the axis of Vzz holds 1.43 electrons, and the two across it 1.08 each on average; Sb2's valence shell holds 1.52 s and 3.80 p electrons, of which the p orbital along the axis of Vzz holds 1.00 electrons, and the two across it 1.40 each on average. These counts move charge from anions to cations, so they compare only between sites with like neighbours, and to about 0.03 electron. In our tests such counts followed large changes of a gradient, but not always those of about 10%. In a few test crystals an s electron was worth about −19 mm/s of shift, and a p electron +1.", "The remaining notes are on the crystal's structure and ground state.", "Another structure of this formula, one built by analogy with a form of Ba₃Sb₂O, in space group Pbam, lies 31 meV per atom below the crystal."]}, "run_times": {"this_property": ["r²SCAN+rVV10 single point with electric field gradients, 2 runs (12 atoms): 14 s (320 k-points) and 17 s (560 k-points) on 16 vCPUs (AMD EPYC).", "r²SCAN+rVV10 single point (12 atoms, 320 k-points): 17 s on 16 vCPUs (AMD EPYC).", "Together these used 13 vCPU-minutes."]}}